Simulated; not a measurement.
{"material": "amorphous SiO₂/largely crystalline HfO₂ with an oxide layer of 50% Al and 50% Sn", "family": "dipole layers between amorphous silica and largely crystalline hafnia", "design": {"dopant": "Al", "codopant": "Sn", "share": 50}, "added_cations_1e14_per_cm2": {"Al": 3.63, "Sn": 3.63}, "method": "Learned potentials made this structure. NEP89 quenched the two films, and PET-MAD relaxed them, and then, with every mass set to 25 u, melted the middle of the stack at 5000 K, held it at 3200 K for 4.5 ps, cooled it to 1400 K in 9 ps and then to 100 K, and relaxed it. r²SCAN at 500 eV (PAW, Γ point, dipole correction) then relaxed it for up to 12 steps, towards 0.12 eV/Å. Atoms tagged 0 stayed where the potentials put them, and those tagged 2 moved as one body. The undoped stacks' and crystalline oxides' values were calculated beforehand in the DFT code, with the same PAW files. A threshold shift is the vacuum step of a blank, which is the same stack with a layer of HfO₂, less this stack's.", "check_against_measurements": "This method missed its check: for six elements, differences between mean shifts were 0.32 V off, where 0.25 was allowed and predicting no change gives 0.44. That supports a large change's direction, and not its size. The other quantities are unchecked. Measured with Al alone, in other stacks: +40 mV for each 10¹⁴/cm² (Suarez-Segovia et al., IEEE Electron Device Letters), and +0.12 V for 0.56 nm of its oxide (Zheng et al., IEEE Transactions on Electron Devices, 2022). No measured shift was compared for Sn.", "limits": "There is no silicon channel, gate metal or fixed charge, and the layer was put at the interface by hand. The potentials have no explicit long-range electrostatics. PET-MAD's energies favour large dipoles more than r²SCAN's do, so it probably exaggerates differences between layers. The slab's free faces can set its gap. The melt's height is fixed by an assumed volume for each oxide, which the added thickness mostly repeats.", "note": "This is one small glass. Its step scatters from glass to glass by 0.6 to 1.2 V, depending on the layer, so only the mean of many is a prediction. A state's shares are as the DFT code divides it among the atoms, and another division would give other shares.", "zero_of_the_shifts": "The blank only adds HfO₂ to HfO₂, which should shift nothing, yet its vacuum step lies 0.26 ± 0.05 V from that of the stack with no layer, for an unknown cause. So the zero of these shifts is unsure by about that much, and those from the blank were mostly more negative than the measured ones.", "threshold_shift_of_all_cells_V": {"mean": 0.034, "standard_error": 0.079, "cells": 118, "mean_from_the_stack_with_no_layer": 0.298}, "r2SCAN": {"vacuum_step_hafnia_less_silica_eV": -1.905, "slab_gap_eV": 3.317, "highest_filled_state_shares": {"O": 0.95, "Si": 0.02, "Hf": 0.02, "Al": 0.01, "Sn": 0.01}, "lowest_empty_state_shares": {"O": 0.57, "Si": 0.01, "Hf": 0.11, "Al": 0.01, "Sn": 0.3}, "threshold_shift_V": -0.48, "largest_force_left_eV_per_angstrom": 0.083, "dopants": {"Al": {"effective_coordination_number": 3.95, "oxygen_bond_angstrom": 1.795, "share_of_its_oxygens_on_Si": 0.5, "share_of_its_oxygens_on_Hf": 0.5}, "Sn": {"effective_coordination_number": 4.96, "oxygen_bond_angstrom": 2.028, "share_of_its_oxygens_on_Si": 0.0, "share_of_its_oxygens_on_Hf": 0.89}}, "Si_O_Si_bridges": 42, "oxygens_on_one_Si": 12, "O_O_bonds": 0}, "structure_from_the_learned_potentials": {"cell_angstrom": [10.5, 10.5, 29.0], "elements": "O Si Si Si O O O Si O O O Si Si O Si O Si Si Si O Si O O Si O O O Si Si O O O O O Si O O Si O O Si O O O O Si O O Si O O O O Si O Si O O O Si Si O O Si O O O O O O O O Hf O O Hf O O O O Hf O O Hf Hf O Hf O O O Hf O Hf O O O O O Hf O Hf O O O Hf O O Hf O O Hf Hf O O Hf O O O O Hf Hf O O O O Hf O Hf O O Hf O O O Hf O O O Hf O Hf O O Hf Al Sn O Al O O Sn O O O O O Al O Al Sn Sn O O O O O", "tags": "1110001111100100011011100101100111000101100000110010101100000111001000012121221112122112221111122121211122121111212222112211112222121122222211211111111111111111111111", "positions_angstrom": [[5.242, 3.556, 12.196], [5.264, 2.97, 13.739], [6.248, 7.549, 9.269], [1.159, 3.825, 6.036], [6.919, 7.622, 6.052], [6.469, 1.469, 6.273], [10.156, 4.163, 9.993], [9.081, 3.598, 11.115], [7.435, 5.377, 16.366], [8.049, 0.492, 11.228], [1.947, 7.687, 18.078], [8.874, 3.632, 6.361], [10.361, 4.846, 8.537], [4.282, 4.0, 14.539], [3.841, 4.795, 5.84], [1.033, 4.197, 7.623], [7.846, 0.888, 6.951], [7.386, 1.333, 9.982], [4.812, 10.313, 9.812], [4.77, 3.497, 5.441], [9.645, 5.165, 13.538], [0.03, 0.632, 10.574], [2.378, 10.47, 12.856], [8.081, 8.376, 6.936], [1.217, 0.791, 8.273], [8.752, 4.792, 12.169], [1.856, 8.238, 7.454], [2.514, 9.02, 11.868], [0.811, 10.256, 9.512], [8.982, 2.022, 6.655], [10.392, 9.069, 8.905], [3.355, 5.436, 11.912], [5.66, 8.969, 9.839], [9.14, 6.422, 14.407], [2.26, 1.358, 7.17], [3.602, 4.779, 7.439], [3.718, 9.927, 8.663], [9.554, 0.801, 11.863], [2.317, 4.683, 5.248], [7.852, 2.886, 10.245], [3.809, 3.892, 11.484], [7.567, 8.204, 8.495], [1.594, 2.268, 6.021], [10.159, 4.002, 5.41], [4.715, 6.122, 5.518], [6.066, 3.047, 6.324], [3.017, 6.388, 14.398], [5.763, 1.139, 9.849], [0.318, 7.854, 7.929], [0.245, 6.421, 8.703], [1.886, 9.4, 10.424], [8.157, 9.908, 6.394], [2.862, 2.582, 11.826], [4.162, 3.597, 8.381], [9.652, 2.411, 12.074], [4.48, 5.609, 14.642], [7.372, 3.883, 5.8], [3.384, 2.216, 7.982], [7.768, 0.681, 8.536], [3.17, 9.232, 7.287], [5.41, 7.195, 6.528], [4.012, 3.974, 9.906], [6.062, 6.639, 10.597], [3.448, 1.15, 12.365], [5.585, 6.609, 8.043], [2.811, 0.039, 6.394], [4.007, 0.182, 11.187], [9.612, 7.793, 6.808], [8.996, 4.578, 7.684], [4.389, 8.449, 6.596], [5.712, 3.369, 7.896], [0.812, 0.868, 15.68], [4.157, 0.01, 23.324], [0.722, 8.421, 15.878], [5.63, 0.012, 21.939], [2.824, 0.058, 19.594], [2.865, 8.768, 23.696], [8.15, 7.01, 21.745], [2.97, 9.244, 15.196], [1.733, 8.846, 20.22], [0.056, 1.575, 17.433], [8.153, 3.511, 21.746], [6.755, 0.109, 18.14], [4.158, 3.511, 23.327], [6.742, 5.264, 22.23], [1.707, 5.651, 16.619], [8.098, 3.469, 15.804], [5.625, 7.012, 21.937], [0.058, 1.76, 23.747], [0.058, 8.762, 23.749], [5.537, 1.884, 18.609], [9.616, 6.842, 17.565], [8.378, 3.454, 19.461], [6.98, 1.8, 20.099], [2.003, 5.294, 19.859], [2.904, 0.012, 21.738], [5.305, 8.76, 23.752], [9.313, 10.181, 17.641], [9.409, 3.511, 23.327], [4.65, 5.961, 16.233], [1.491, 5.265, 22.225], [1.714, 1.733, 20.184], [9.517, 3.627, 17.497], [6.955, 3.317, 17.895], [1.495, 1.763, 22.223], [0.374, 7.014, 21.934], [9.494, 8.644, 19.59], [6.745, 1.761, 22.232], [4.213, 8.985, 19.656], [9.394, 1.656, 19.287], [2.793, 7.306, 16.272], [8.373, 6.917, 19.546], [5.629, 3.512, 21.94], [7.046, 5.155, 19.87], [1.494, 8.764, 22.222], [0.378, 0.013, 21.933], [0.056, 5.262, 23.749], [5.303, 5.262, 23.753], [4.19, 1.718, 20.017], [2.831, 3.341, 19.586], [9.407, 7.012, 23.326], [8.156, 0.005, 21.746], [4.688, 6.536, 19.006], [6.923, 8.717, 20.068], [4.515, 3.753, 18.448], [8.262, 10.414, 19.575], [2.902, 3.514, 21.742], [9.412, 0.009, 23.326], [8.116, 5.264, 23.7], [8.118, 1.764, 23.701], [0.98, 9.867, 14.489], [2.862, 5.267, 23.696], [8.687, 1.559, 16.196], [4.62, 8.409, 17.145], [6.743, 8.762, 22.23], [2.898, 7.021, 21.74], [0.377, 3.514, 21.934], [2.866, 1.764, 23.695], [4.154, 7.013, 23.325], [5.306, 1.761, 23.752], [2.974, 7.256, 19.732], [10.018, 10.446, 13.148], [8.116, 8.761, 23.703], [5.921, 5.293, 17.882], [5.58, 8.211, 18.771], [0.461, 5.035, 17.983], [7.945, 8.479, 15.807], [8.479, 6.842, 15.971], [6.028, 0.342, 15.43], [1.274, 10.499, 18.204], [7.722, 10.307, 16.307], [4.46, 1.52, 13.581], [6.949, 7.151, 18.141], [3.985, 0.774, 17.73], [6.659, 2.943, 14.492], [1.514, 8.086, 12.784], [4.911, 6.709, 11.916], [5.447, 6.244, 13.527], [2.007, 6.345, 12.935], [0.214, 8.721, 17.867], [4.409, 10.114, 16.189], [1.432, 3.154, 18.092], [0.658, 5.335, 13.009], [9.631, 5.166, 19.59], [3.838, 8.102, 11.846], [9.502, 3.905, 14.576]]}, "structure_after_r2SCAN": {"cell_angstrom": [10.5, 10.5, 29.0], "elements": "O Si Si Si O O O Si O O O Si Si O Si O Si Si Si O Si O O Si O O O Si Si O O O O O Si O O Si O O Si O O O O Si O O Si O O O O Si O Si O O O Si Si O O Si O O O O O O O O Hf O O Hf O O O O Hf O O Hf Hf O Hf O O O Hf O Hf O O O O O Hf O Hf O O O Hf O O Hf O O Hf Hf O O Hf O O O O Hf Hf O O O O Hf O Hf O O Hf O O O Hf O O O Hf O Hf O O Hf Al Sn O Al O O Sn O O O O O Al O Al Sn Sn O O O O O", "tags": "1110001111100100011011100101100111000101100000110010101100000111001000012121221112122112221111122121211122121111212222112211112222121122222211211111111111111111111111", "positions_angstrom": [[5.042, 3.483, 12.178], [4.964, 2.938, 13.72], [6.235, 7.567, 9.261], [1.159, 3.825, 6.036], [6.919, 7.622, 6.052], [6.469, 1.469, 6.273], [10.148, 4.15, 9.979], [8.99, 3.618, 11.021], [7.184, 5.395, 16.16], [7.893, 0.553, 11.188], [1.636, 7.641, 17.853], [8.874, 3.632, 6.361], [10.361, 4.846, 8.537], [3.982, 4.004, 14.454], [3.841, 4.795, 5.84], [1.033, 4.197, 7.623], [7.846, 0.888, 6.951], [7.291, 1.382, 9.913], [4.793, 10.328, 9.803], [4.77, 3.497, 5.441], [9.446, 5.205, 13.379], [-0.081, 0.632, 10.532], [2.178, 10.456, 12.7], [8.081, 8.376, 6.936], [1.217, 0.791, 8.273], [8.574, 4.833, 12.011], [1.856, 8.238, 7.454], [2.378, 8.983, 11.782], [0.755, 10.289, 9.484], [8.982, 2.022, 6.655], [10.392, 9.069, 8.905], [3.186, 5.414, 11.815], [5.672, 9.001, 9.839], [8.943, 6.477, 14.217], [2.26, 1.358, 7.17], [3.602, 4.779, 7.439], [3.718, 9.927, 8.663], [9.401, 0.836, 11.778], [2.317, 4.683, 5.248], [7.779, 2.928, 10.133], [3.649, 3.87, 11.423], [7.567, 8.204, 8.495], [1.594, 2.268, 6.021], [10.159, 4.002, 5.41], [4.715, 6.122, 5.518], [6.066, 3.047, 6.324], [2.79, 6.394, 14.226], [5.682, 1.19, 9.747], [0.318, 7.854, 7.929], [0.245, 6.421, 8.703], [1.874, 9.453, 10.336], [8.157, 9.908, 6.394], [2.681, 2.557, 11.69], [4.162, 3.597, 8.381], [9.534, 2.44, 12.006], [4.225, 5.607, 14.515], [7.372, 3.883, 5.8], [3.384, 2.216, 7.982], [7.768, 0.681, 8.536], [3.17, 9.232, 7.287], [5.41, 7.195, 6.528], [3.984, 4.004, 9.885], [6.0, 6.658, 10.585], [3.26, 1.138, 12.271], [5.585, 6.609, 8.043], [2.811, 0.039, 6.394], [4.024, 0.214, 11.199], [9.612, 7.793, 6.808], [8.996, 4.578, 7.684], [4.389, 8.449, 6.596], [5.712, 3.369, 7.896], [0.616, 0.906, 15.484], [3.83, 0.003, 23.048], [0.484, 8.452, 15.697], [5.302, 0.004, 21.664], [2.534, 0.05, 19.326], [2.537, 8.761, 23.421], [7.822, 7.002, 21.469], [2.743, 9.224, 14.942], [1.421, 8.837, 19.945], [-0.2, 1.578, 17.201], [7.826, 3.503, 21.47], [6.482, 0.15, 17.819], [3.83, 3.504, 23.051], [6.414, 5.256, 21.955], [1.388, 5.658, 16.351], [7.86, 3.491, 15.645], [5.297, 7.005, 21.661], [-0.269, 1.753, 23.472], [-0.27, 8.755, 23.474], [5.24, 1.893, 18.33], [9.332, 6.864, 17.355], [8.088, 3.452, 19.227], [6.662, 1.785, 19.832], [1.679, 5.286, 19.578], [2.577, 0.005, 21.463], [4.978, 8.752, 23.477], [9.045, 10.179, 17.401], [9.082, 3.503, 23.052], [4.37, 5.97, 16.093], [1.164, 5.258, 21.95], [1.401, 1.725, 19.902], [9.252, 3.628, 17.303], [6.682, 3.319, 17.654], [1.167, 1.756, 21.948], [0.046, 7.007, 21.659], [9.171, 8.659, 19.364], [6.417, 1.754, 21.957], [3.904, 8.983, 19.394], [9.087, 1.655, 19.05], [2.484, 7.349, 16.048], [8.072, 6.919, 19.294], [5.302, 3.505, 21.664], [6.743, 5.156, 19.626], [1.166, 8.756, 21.947], [0.051, 0.005, 21.658], [-0.271, 5.255, 23.474], [4.975, 5.255, 23.477], [3.879, 1.696, 19.725], [2.535, 3.325, 19.318], [9.08, 7.004, 23.051], [7.828, -0.002, 21.471], [4.409, 6.541, 18.786], [6.591, 8.74, 19.794], [4.231, 3.755, 18.217], [7.941, 10.43, 19.303], [2.575, 3.506, 21.467], [9.085, 0.002, 23.05], [7.788, 5.256, 23.425], [7.791, 1.756, 23.426], [0.769, 9.894, 14.324], [2.535, 5.26, 23.42], [8.474, 1.567, 15.963], [4.32, 8.422, 16.906], [6.416, 8.754, 21.954], [2.57, 7.014, 21.465], [0.05, 3.506, 21.659], [2.538, 1.757, 23.42], [3.827, 7.006, 23.049], [4.979, 1.754, 23.477], [2.692, 7.25, 19.482], [9.789, 10.45, 13.059], [7.788, 8.754, 23.427], [5.636, 5.292, 17.657], [5.275, 8.205, 18.517], [0.199, 5.045, 17.756], [7.71, 8.485, 15.569], [8.226, 6.855, 15.76], [5.832, 0.177, 15.036], [0.993, 10.477, 17.958], [7.502, 10.321, 16.015], [4.108, 1.522, 13.607], [6.654, 7.157, 17.897], [3.732, 0.79, 17.393], [6.341, 2.882, 14.49], [1.323, 8.044, 12.598], [4.796, 6.718, 11.839], [5.258, 6.199, 13.447], [1.815, 6.315, 12.751], [-0.077, 8.715, 17.678], [4.206, 10.105, 15.888], [1.164, 3.156, 17.817], [0.469, 5.317, 12.871], [9.326, 5.176, 19.351], [3.717, 8.098, 11.787], [9.248, 3.957, 14.417]]}, "run_times": ["melt and quench of 2 cells with the learned potential PET-MAD, 64 runs (166 atoms): 2,218 to 4,771 s each on 4 vCPUs (AMD EPYC, Intel Xeon).", "r²SCAN relaxation, 128 runs (166 atoms): 93 to 1,556 s each on 16 vCPUs (AMD EPYC, Intel Xeon).", "HSE06 single point, 4 runs (166 atoms): 420 to 564 s each on 16 vCPUs (AMD EPYC)."]}